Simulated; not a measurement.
{"material": "amorphous Ge₁₆As₉Si₇Se₆₈", "nominal_atomic_percent": {"As": 9.0, "Ge": 16.0, "Se": 68.0, "Si": 7.0}, "how_its_cells_were_made": "A learned potential (a NEP) cooled 6 melts of about 100 atoms (starting temperature 1200 K) at 0.7 K/ps, under 0.3 GPa, and another, PET-MAD, annealed them. VASP, in r²SCAN+rVV10 without spin, then relaxed each glass's atoms and volume at 0 K. The melts were cooled under a load, which was chosen to bring six trial glasses near their measured densities. So fast a quench leaves more disorder than a real glass has, and the composition may really crystallise or unmix.", "cell": "Number 4 of 6. One cell's values scatter about the glass's.", "atoms_in_the_cell": {"As": 10, "Ge": 16, "Se": 69, "Si": 7}, "structure": {"method": "A learned potential's quench, last relaxed in r²SCAN+rVV10 by our DFT code.", "cubic_cell_side_angstrom": 14.773, "positions_angstrom": {"As": [[1.32, 12.8, 6.35], [1.62, 4.82, 9.05], [10.55, 1.15, 14.3], [12.37, 13.32, 4.83], [7.01, 6.71, 7.88], [12.3, 11.24, 0.1], [7.12, 10.39, 2.48], [5.76, 8.38, 11.7], [13.36, 8.94, 0.05], [9.29, 11.36, 3.28]], "Ge": [[13.94, 10.79, 8.32], [9.69, 3.36, 2.2], [0.29, 4.6, 5.52], [11.87, 1.86, 10.42], [4.62, 7.38, 14.75], [5.53, 3.03, 7.15], [6.81, 12.09, 5.82], [3.23, 1.76, 12.7], [1.65, 8.26, 1.82], [4.37, 1.97, 9.81], [9.07, 12.72, 14.2], [7.37, 5.14, 0.27], [8.54, 2.3, 5.6], [14.02, 6.85, 2.87], [0.08, 3.01, 11.85], [11.85, 7.95, 8.58]], "Se": [[12.54, 3.31, 12.13], [12.23, 8.2, 2.07], [0.51, 6.22, 10.73], [6.59, 1.94, 8.96], [9.48, 14.36, 1.11], [0.66, 2.65, 9.59], [0.8, 10.5, 6.66], [9.2, 4.16, 6.93], [0.82, 2.31, 1.86], [10.0, 10.54, 14.61], [3.22, 14.31, 0.44], [13.17, 14.42, 2.87], [9.89, 8.94, 9.47], [1.61, 13.59, 8.64], [3.34, 2.19, 7.64], [8.44, 6.79, 1.62], [0.93, 1.28, 13.19], [8.81, 4.85, 13.14], [12.76, 14.43, 10.33], [5.46, 13.61, 8.73], [12.3, 2.48, 8.18], [6.29, 2.5, 4.95], [7.93, 11.2, 7.72], [13.8, 8.83, 9.63], [0.8, 8.2, 4.05], [7.66, 2.91, 1.08], [12.25, 7.9, 6.22], [11.66, 11.32, 7.62], [11.62, 2.81, 0.95], [7.32, 10.11, 11.08], [0.02, 2.26, 5.68], [0.67, 10.06, 0.63], [13.96, 13.88, 6.54], [9.74, 13.51, 12.06], [3.98, 8.52, 1.97], [7.55, 5.85, 10.07], [3.89, 0.09, 11.13], [0.34, 12.09, 9.94], [3.78, 9.67, 12.22], [12.89, 11.08, 4.07], [10.07, 1.79, 3.9], [0.05, 5.88, 7.48], [9.56, 9.59, 4.88], [4.98, 5.07, 0.36], [6.66, 8.31, 14.02], [8.47, 13.19, 4.58], [11.4, 5.78, 9.41], [0.67, 6.25, 1.05], [12.65, 14.76, 14.13], [3.02, 7.58, 12.99], [6.29, 12.46, 1.57], [4.39, 1.53, 14.77], [13.19, 5.04, 4.08], [5.17, 13.72, 6.43], [2.41, 4.57, 4.42], [0.96, 5.03, 12.69], [5.28, 8.4, 8.35], [4.38, 11.56, 9.21], [6.75, 12.2, 14.06], [5.77, 10.45, 4.45], [9.16, 0.59, 7.13], [3.96, 3.66, 11.43], [0.36, 13.28, 2.22], [5.05, 5.32, 7.59], [12.99, 11.51, 12.54], [9.79, 6.94, 12.68], [9.54, 2.28, 10.42], [9.54, 5.46, 3.26], [3.03, 0.7, 4.04]], "Si": [[11.64, 10.04, 5.69], [1.83, 0.29, 2.12], [6.3, 10.33, 9.03], [9.59, 6.85, 10.38], [12.03, 13.56, 12.31], [1.59, 2.47, 4.03], [10.03, 2.42, 8.19]]}}, "density": {"method": "The volume that VASP's r²SCAN+rVV10 gave after the learned potential's quench.", "known_error": "It was about 4% under the measured density in 32 chalcogenide glasses and films.", "g_per_cm3": 3.89}, "thermal_conductivity": {"method": "Calculated by the harmonic theory of Allen and Feldman, in r²SCAN+rVV10 without spin, by our plane-wave PAW DFT code. That relaxed the cell's atoms again at its volume, to 0.003 eV/Å, and found its force constants by perturbation theory, at 300 eV and Γ. They were interpolated to 4×4×4 wavevectors, with the long-ranged forces of the Born charges. A mode's diffusivity sums its couplings to the others by the heat flux, and we gave that sum's delta function a Gaussian's standard deviation of 0.41 meV, which is four spacings of the lower half of the modes. The modes have Bose–Einstein statistics, and the structure is frozen at every temperature. Anharmonicity, the long free paths of sound waves, any electrons' heat and a film's interfaces are left out.", "known_error": "It usually reads low, and it failed its check on changes. For about 35 chalcogenide glasses and films at room temperature, it gave a median of about 0.75 of the measured value, and 0.6 to 1.15 for eight in ten. Most bulk selenides read about 0.7, as did Ge₂Sb₂Te₅, the best-measured film, while one laboratory's films and two Te-rich glasses mostly read high. It followed the changes among bulk Ge–Ga–Se glasses, but among like tellurides it did worse than assuming none. Other temperatures are unchecked, and many such glasses soften or crystallise below 600 K.", "at_300_k_w_per_m_k": 0.125, "along_x_y_and_z_at_300_k_w_per_m_k": [0.112, 0.117, 0.147], "by_temperature_w_per_m_k": {"100 K": 0.112, "150 K": 0.119, "200 K": 0.123, "250 K": 0.124, "300 K": 0.125, "400 K": 0.126, "500 K": 0.127, "600 K": 0.127}}, "dielectric_response": {"method": "Perturbation theory in r²SCAN+rVV10 by our DFT code, on one shifted k-point, with the ions' part from the harmonic modes at Γ. One soft mode can dominate that part in a cell.", "known_error": "These weren't checked against measurements, and defect levels in a quenched cell's gap can inflate them. In 99 chalcogenide cells the electronic constant was a median 6% above that of a method in VASP, and the static one 9%.", "electronic_dielectric_constant": 5.64, "static_dielectric_constant": 7.18, "mean_born_charges_e": {"As": 1.3, "Ge": 2.3, "Se": -0.96, "Si": 2.3}}, "run_times": ["r²SCAN+rVV10 relaxation, perturbation theory with a field and Allen–Feldman sums in our DFT code (102 atoms): 2,805 s on 16 vCPUs (AMD EPYC)."]}